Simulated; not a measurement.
{"formula": "FeGe", "space_group": "C2/m", "property": "magnetocrystalline anisotropy and orbital moments", "method": {"name": "r²SCAN with spin–orbit coupling, in the projected form, by second variation, summed by tetrahedra, without the spins' canting", "program": "dft", "known_error": "On 20 ferromagnetic metals in our tests, given their measured structures and orders, it had the measured easy direction for 16 and the anisotropy constant within a factor of two for 10, but another order can reverse its sign. r²SCAN has no unique form for spins that can tilt. On 60 random magnets with small cells, in the DFT code but with smearing, older PAW data and coarser k-meshes, the spin–orbit part in its multicollinear form, which we trust less, differed from the projected form's by a median of 21%, and had the other sign for 6."}, "notes": ["These values belong to the calculated collinear order, which may well not be the real one, and another order would have others.", "The anisotropy is for 0 K, and includes the dipolar energy. We haven't tested the orbital moments against measurements.", "An element's sites are numbered as they come in the structure.", "The remaining notes are on the crystal's structure and ground state.", "A real form can lie above another if it is made at high pressure or temperature. DFT can also misrank two forms, as r²SCAN puts rutile above anatase, and hcp Co above bcc.", "r²SCAN puts the magnetic metals Cr, Fe and Co too low in energy beside many of their compounds, so one that has been made can seem unstable, most of all where that element is among its competing phases.", "r²SCAN can give a metal moments that are too large, or that the real one lacks, and can choose the wrong order."], "caution": "Some of these results are doubtful; see the notes after them.", "values": {"anisotropy_constant_MJ_per_m3": 0.025, "anisotropy_energy_meV_per_magnetic_atom": 0.0044, "easy_axis": "b", "hard_axis": "[0.03 0 1]", "direction_is_clear_of_the_k_point_error": false, "spin_magnetisation_T": 0.94, "orbital_moments_μB": {"spins along b": {"Fe1": 0.055, "Fe2": 0.055, "Fe3": 0.057, "Ge1": -0.002, "Ge2": 0.0}, "spins along [1 0 0.45]": {"Fe1": 0.055, "Fe2": 0.051, "Fe3": 0.058, "Ge1": -0.001, "Ge2": -0.002}}}, "measured": ["Measured on FeGe (B20, P213): saturation moment per atom 0.5 μB (bulk, field-saturated helimagnet).", "Measured on FeGe (cubic B20, P213): saturation moment per atom 0.5 μB."], "structure": {"cell": {"a": 11.756, "b": 4.03, "c": 4.944, "beta": 104.45}, "sites": [["Fe", "2a", 0, 0, 0], ["Fe", "2c", 0, 0, 0.5], ["Fe", "4i", 0.2031, 0, 0.3711], ["Ge", "4i", 0.1898, 0, 0.8573], ["Ge", "4i", 0.4339, 0, 0.7078]], "relaxed_in": "r²SCAN", "starting_structure": "a calculated one from the Materials Project"}, "ground_state": {"method": "r²SCAN", "program": "dft", "energy_above_hull_meV_per_atom": 79, "magnetic_order": "ferromagnetic"}, "notes_on_the_results": {"notes": ["Spin–orbit coupling is added to the collinear state by second variation. In r²SCAN the spin moments within atomic spheres are Fe1 2.30, Fe2 2.38, Fe3 2.56, Ge1 −0.07, Ge2 −0.08 μB.", "The easiest direction comes out as b. Spins along [1 0 0.45] cost 0.0044 meV per magnetic atom more, and along [0.03 0 1], the hardest, 0.1098. The barrier between the first two is K = 0.025 MJ/m³, to within about 0.023 from the k-points and how they are summed. K is too near its error, so which direction is easier isn't settled.", "In meV per magnetic atom, the energy along [1 0 0.45] less that along b is made of +0.0213 from spin–orbit coupling in second variation with smearing, +0.0001 from removing the smearing and −0.0171 from the dipolar fields between the atoms (without a sample's shape). Half the change in each element's spin–orbit energy is Fe +0.0458, Ge −0.0263. That splits what two elements cause together equally between them, and would add up to the first part if second order were exact.", "Orbital moments are means over a site's atoms, projected on orthogonalised (Löwdin) atomic orbitals, in second variation, and positive where parallel to the atom's spin.", "The anisotropy field 2|K|/M would be 0.066 T and the hardness 0.19, but no field, magnetic hardness or energy product is given as a value, since K's sign isn't settled.", "The dipolar part is summed over the spin density of the run without spin–orbit coupling. It leaves out each atom's field on itself, taking an atom to be all the points that lie nearest to it. With touching spheres as the atoms, it would be −0.0165 meV per magnetic atom, in place of −0.0171.", "In its projected form, r²SCAN sees the spin density only along the direction that is being tested, so a tilt of the spins away from that direction has no exchange field. Symmetry lets the spins cant when they lie along some of these directions. The projected form leaves out the energy of that canting, which can exceed the whole anisotropy, and reverse its sign.", "The finest k-mesh has 2,880 points. The directions' energies are summed on it by tetrahedra, which have no smearing but converge more slowly with the k-mesh. The density, the spin and orbital moments and the elements' shares have a Gaussian smearing of 0.1 eV. The PAW data and the cutoff, of 561 eV, are the defaults of the DFT code.", "The remaining notes are on the crystal's structure and ground state.", "Another structure of this formula, one from the Materials Project in space group P6/mmm, lies 20 meV per atom below the crystal."]}, "run_times": {"this_property": ["r²SCAN single point (8 atoms, 360 k-points, spin-polarised): 35 s on 4 vCPUs (Intel Xeon).", "NumPy and SciPy, dipolar sum over the spin density: 4 s on 4 vCPUs (Intel Xeon).", "r²SCAN single point with force-theorem magnetic anisotropy, continued from the converged state (8 atoms, 360 k-points, 2,880-point k-mesh for the non-self-consistent bands, spin-polarised): 6.7 min on 4 vCPUs (Intel Xeon).", "Together these used 29 vCPU-minutes."]}}